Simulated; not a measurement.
{"formula": "KAlS4", "space_group": "P-1", "property": "relaxed structure and formation energy", "method": {"name": "r²SCAN+rVV10", "program": "dft"}, "notes": ["A learned potential took the relaxation's first steps, and DFT finished it. No distortion of lower symmetry was looked for, except any that an order of spins or orbitals brings, so the crystal may be unstable against one.", "The hull is built from a list of measured and predicted phases of these elements, in the same method. Most of those were relaxed by a learned potential and then loosely by DFT, which in a few left the potential's cell as it was.", "A label such as S1 counts that element's sites, in the structure's order.", "The formation energy is relative to bcc K, fcc Al and orthorhombic S₈.", "Our list of phases has no other structure of this formula, so none was compared.", "The gap in r²SCAN+rVV10 is typically 20 to 30% too narrow, by our tests."], "caution": "Some of these results are doubtful; see the notes after them.", "values": {"formation_energy_eV_per_atom": -0.942, "energy_above_hull_meV_per_atom": 80, "cohesive_energy_eV_per_atom": 3.77, "band_gap_eV": 1.96, "gap_is_direct": false, "least_direct_gap_eV": 2.19, "density_g_per_cm3": 2.14, "volume_Å3_per_atom": 25.08, "magnetic_order": "none", "dimensions_of_bonding": 3, "is_polar": false, "nearest_neighbours_Å": {"S–S": 2.06, "Al–S": 2.24, "K–S": 3.18}, "neighbours": {"K": "8 S at 3.18 to 3.47 Å [1 more S at 3.95 Å]", "Al": "4 S at 2.24 to 2.28 Å [AlS₄ tetrahedron, angles 97 to 122°]", "S1": "1 S at 2.10 Å, 1 Al at 2.28 Å (S–S–Al 99°) and 1 K at 3.18 Å", "S2": "2 S at 2.06 and 2.10 Å (103° apart) and 2 K at 3.35 and 3.47 Å", "S3": "1 S at 2.06 Å, 1 Al at 2.26 Å (S–S–Al 104°) and 2 K at 3.22 and 3.33 Å", "S4": "2 Al at 2.24 and 2.25 Å (79° apart) and 3 K (1 at 3.25, 1 at 3.35 and 1 at 3.46 Å)"}, "shortest_distances_of_other_pairs_Å": {"Al–Al": 2.86, "K–Al": 3.85}, "lowest_mixture_of_other_formulas": [{"formula": "KAlS2", "space_group": "C2/c", "share_of_atoms": 0.667, "formation_energy_eV_per_atom": -1.534, "structure_is_from": "Alexandria"}, {"formula": "S", "share_of_atoms": 0.333}], "energy_above_that_mixture_meV_per_atom": 80}, "structure": {"cell": {"a": 6.039, "b": 7.096, "c": 8.22, "alpha": 91.39, "beta": 63.85, "gamma": 74.66}, "sites": [["K", "2i", 0.0596, 0.1615, 0.2033], ["Al", "2i", 0.3296, 0.6006, 0.184], ["S", "2i", 0.0909, 0.3861, 0.6339], ["S", "2i", 0.2677, 0.1831, 0.7556], ["S", "2i", 0.3516, 0.8205, 0.3757], ["S", "2i", 0.4001, 0.7093, 0.9156]], "relaxed_in": "r²SCAN+rVV10", "before_relaxation": {"source": "a calculated one from the Alexandria database", "space_group": "P-1", "cell": {"a": 6.001, "b": 7.79, "c": 8.092, "alpha": 87.83, "beta": 68.36, "gamma": 77.49}, "sites": [["K", "2i", 0.0161, 0.2129, 0.268], ["Al", "2i", 0.3579, 0.6177, 0.1511], ["S", "2i", 0.0484, 0.351, 0.6646], ["S", "2i", 0.2208, 0.1597, 0.7959], ["S", "2i", 0.413, 0.8268, 0.3138], ["S", "2i", 0.4446, 0.6652, 0.8611]]}}, "notes_on_the_results": {"notes": ["The crystal's relaxation moved far from the starting structure.", "Through its 4 S, Al shares an edge with 1 Al. That count leaves out K.", "No moments survive from a start with parallel spins.", "The band gap is indirect, from the zone-boundary point k = (0, 0, 0.5) to a point near k = (−0.35, 0.33, 0.12). The least direct gap lies at a point near k = (0.29, 0.22, 0.16). Here k is in the reciprocal axes of the conventional cell."], "on_the_method": {"known_error": "On compounds with a large volume per atom in our tests, it missed measured formation enthalpies by 0.06 eV per atom and volumes by 1.7% on average. Its competing phases and elements may have used any of our builds. Put on one zero, their energies agreed within 0.13 meV per atom in nine of ten, but about one magnetic run in fifty ended in another state."}}, "run_times": {"relaxation_and_ground_state": ["The learned potential PET-MAD, first guess at the structure, which DFT may not use (12 atoms): 12 s on 4 vCPUs (AMD EPYC).", "r²SCAN+rVV10 single point, 2 runs (12 atoms): 9 s (36 k-points, spin-polarised) and 9 s (140 k-points) on 16 vCPUs (Intel Xeon).", "r²SCAN+rVV10 relaxation, 2 runs (12 atoms, 36 k-points): 8 s (2 steps) and 32 s (17 steps) on 16 vCPUs (Intel Xeon).", "r²SCAN+rVV10 single point with band energies, 3 runs (12 atoms, 36 k-points): from 4 s (bands at 145 k-points) to 13 s (bands at 75 k-points) on 16 vCPUs, summing to 30 s.", "Together these used 24 vCPU-minutes."]}}